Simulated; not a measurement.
{"formula": "CrV(PO4)2", "space_group": "P1", "property": "band gap", "method": {"name": "HSE06, without phonons or spin–orbit coupling", "program": "dft", "known_error": "In our tests on 44 magnetic insulators of 3d metals, HSE06 missed the measured gap, mostly an edge of absorption, by 0.7 eV on average, and was usually too wide."}, "notes": ["The least direct gap is taken within one spin.", "HSE06 can hold up moments and open a false gap in a compound that is really a metal, as many with one d electron or a mixed valence are.", "Coordinates of k are in the reciprocal axes of the conventional cell.", "The remaining notes are on the crystal's structure and ground state.", "r²SCAN+U can choose the wrong magnetic order, or give one to a crystal that really has none.", "With a U, an order of the d orbitals can distort a crystal far more than it really does."], "caution": "The crystal's structure or ground state is in some doubt; see the notes after the results.", "values": {"band_gap_eV": 2.31, "gap_type": "indirect", "valence_top_at": "zone-boundary point k = (0, 0.5, 0)", "conduction_bottom_at": "zone-boundary point k = (0, 0.5, 0.5)", "least_direct_gap_eV": 2.35, "least_direct_gap_at": "zone-boundary point k = (0.5, 0, 0.5)", "sizes_of_the_largest_moments_within_atomic_spheres_μB": {"Cr": 2.53, "V": 1.49}}, "structure": {"cell": {"a": 8.261, "b": 8.307, "c": 8.317, "alpha": 61.66, "beta": 62.05, "gamma": 62.02}, "sites": [["Cr", "1a", 0, 0, 0], ["Cr", "1a", 0.1423, 0.1399, 0.1419], ["Cr", "1a", 0.6413, 0.6408, 0.6404], ["V", "1a", 0.2851, 0.281, 0.2805], ["V", "1a", 0.4967, 0.5007, 0.5007], ["V", "1a", 0.7847, 0.7805, 0.7814], ["P", "1a", 0.0941, 0.6867, 0.3888], ["P", "1a", 0.1868, 0.5987, 0.8916], ["P", "1a", 0.39, 0.095, 0.6877], ["P", "1a", 0.5976, 0.8894, 0.185], ["P", "1a", 0.6887, 0.3889, 0.0954], ["P", "1a", 0.8908, 0.1857, 0.5975], ["O", "1a", 0.0346, 0.6383, 0.8142], ["O", "1a", 0.0457, 0.2003, 0.3919], ["O", "1a", 0.079, 0.894, 0.235], ["O", "1a", 0.1365, 0.5339, 0.3149], ["O", "1a", 0.1459, 0.7531, 0.9635], ["O", "1a", 0.2002, 0.3921, 0.0465], ["O", "1a", 0.2362, 0.0775, 0.8938], ["O", "1a", 0.2478, 0.6469, 0.4648], ["O", "1a", 0.3165, 0.1372, 0.5326], ["O", "1a", 0.3906, 0.0429, 0.2011], ["O", "1a", 0.3932, 0.5801, 0.7397], ["O", "1a", 0.4625, 0.2498, 0.6494], ["O", "1a", 0.535, 0.3132, 0.135], ["O", "1a", 0.5447, 0.8898, 0.7024], ["O", "1a", 0.5786, 0.7359, 0.3932], ["O", "1a", 0.638, 0.8139, 0.0342], ["O", "1a", 0.6493, 0.459, 0.2498], ["O", "1a", 0.7031, 0.5442, 0.8894], ["O", "1a", 0.7371, 0.392, 0.5796], ["O", "1a", 0.7522, 0.962, 0.147], ["O", "1a", 0.8156, 0.0325, 0.637], ["O", "1a", 0.8884, 0.7029, 0.5421], ["O", "1a", 0.8957, 0.235, 0.0761], ["O", "1a", 0.9644, 0.1447, 0.7517]], "relaxed_in": "r²SCAN+U (U = 1 eV on Cr and 1 eV on V)", "starting_structure": "a calculated one from the Alexandria database"}, "ground_state": {"method": "r²SCAN+U", "program": "dft", "energy_above_hull_meV_per_atom": 57, "band_gap_eV": 0.92, "magnetic_order": "ferrimagnetic", "kind_of_order_is_decided_in_this_method": false}, "notes_on_the_results": {"notes": ["Both edges belong to the minority spin.", "The remaining notes are on the crystal's structure and ground state.", "The crystal's structure is within 0.1 Å of space group R3.", "The crystal's relaxation began in space group R3 with 36 atoms in the primitive cell, and didn't keep that symmetry.", "The magnetic order is undecided, since the lowest states are too close to rank with confidence.", "The gap depends on the order: in r²SCAN+U and on the same k-points, another state, with opposed spins and no net moment, has a gap that is 0.05 eV wider."]}, "run_times": {"this_property": ["HSE06 single point with band energies (36 atoms, 3×3×3 k-mesh, bands at 8 k-points, spin-polarised): 6.1 min on 16 vCPUs (AMD EPYC)."]}}